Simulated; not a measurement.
{"formula": "Na2CdSe2", "space_group": "P3m1", "property": "effective masses", "method": {"name": "r²SCAN+rVV10 without spin–orbit coupling or phonons, as the bare bands' conductivity masses, averaged over each edge's carriers at 300 K", "program": "The DFT code and BoltzTraP2 26.3.1", "known_error": "In our tests against HSE06 with spin–orbit coupling, r²SCAN's mean masses were 8% off for the electrons of 12 semiconductors and 13% off for the holes of nine, which were mostly too light."}, "notes": ["A carrier's mass is the harmonic mean over directions.", "The distance to the next band is the least at one k-point, among the states within 0.1 eV of the edge."], "caution": "The crystal's structure or ground state is in some doubt; see the notes after the results.", "values": {"electron_mass_mₑ": 0.15, "electron_masses_by_direction_mₑ": {"in the ab plane": 0.14, "along c": 0.17}, "electron_density_of_states_mass_mₑ": 0.14, "effective_density_of_conduction_states_at_300_K_per_cm3": 1.3e+18, "conduction_bottom_at": "Γ", "distance_to_the_next_conduction_band_eV": 3.12, "hole_mass_mₑ": 0.99, "hole_masses_by_direction_mₑ": {"in the ab plane": 1.9, "along c": 0.5}, "hole_density_of_states_mass_mₑ": 1.2, "effective_density_of_valence_states_at_300_K_per_cm3": 3.1e+19, "valence_top_at": "Γ", "distance_to_the_next_valence_band_eV": 0.02}, "structure": {"cell": {"a": 4.51, "c": 6.975}, "sites": [["Na", "1a", 0, 0, 0], ["Na", "1b", "1/3", "2/3", 0.3183], ["Cd", "1c", "2/3", "1/3", 0.72], ["Se", "1a", 0, 0, 0.5828], ["Se", "1c", "2/3", "1/3", 0.102]], "relaxed_in": "r²SCAN+rVV10", "starting_structure": "a calculated one, made by putting other elements into a structure from the Materials Project or the Crystallography Open Database and relaxing it with the learned potential PET-OMat"}, "ground_state": {"method": "r²SCAN+rVV10", "program": "dft", "energy_above_hull_meV_per_atom": 32, "magnetic_order": "none"}, "notes_on_the_results": {"notes": ["The remaining notes are on the crystal's structure and ground state.", "At its size, the gap in r²SCAN+rVV10 is typically 20 to 40% too narrow, by our tests, and can be under half the real one."]}, "run_times": {"this_property": ["r²SCAN+rVV10 single point with band energies, 4 runs (5 atoms, 100 k-points): from 7 s (bands at 54 k-points) to 11 s (bands at 74 k-points) on 4 vCPUs, summing to 36 s.", "r²SCAN+rVV10 single point with band energies, 2 runs (5 atoms, 100 k-points, bands at 320 k-points): 9 s each on 16 vCPUs (Intel Xeon).", "BoltzTraP2, band interpolation and Boltzmann transport (5 atoms, 4 bands, 317 irreducible k-points): 17 s on 4 vCPUs (AMD EPYC).", "Together these used 8.3 vCPU-minutes."]}}